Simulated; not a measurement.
{"formula": "Y2CoAuC", "space_group": "P4/mmm", "property": "relaxed structure and formation energy", "method": {"name": "r²SCAN", "program": "dft", "known_error": "On magnetic metals in our tests, it missed measured formation enthalpies by 0.08 eV per atom and volumes by 2% on average. Its competing phases and elements may have used one too. Put on one zero, their energies agreed within 0.13 meV per atom in nine of ten, but about one magnetic run in fifty ended in another state."}, "notes": ["A learned potential took the relaxation's first steps, and DFT finished it. No distortion of lower symmetry was looked for, except any that an order of spins or orbitals brings, so the crystal may be unstable against one.", "The values with spin–orbit coupling rest on a further run, with no atom moved and the spins started along c. All the others leave it out.", "The hull is built from a list of measured and predicted phases of these elements, in the same method. Most of those were relaxed by a learned potential and then loosely by DFT, which in a few left the potential's cell as it was.", "In our tests the cohesive energies of 22 transition metals missed by 0.4 eV per atom on average, and a compound carries its elements' errors in proportion.", "The states at the Fermi level are averaged over about 0.1 eV.", "Our list of phases has no other structure of this formula, so none was compared.", "r²SCAN puts the magnetic metals Cr, Fe and Co too low in energy beside many of their compounds, so one that has been made can seem unstable, most of all where that element is among its competing phases. In our tests, the formation energies of CoSb, Co₂P, Zr₂Co, HfCo₂, FeGe, FeSi and Cr₃Si lay about 0.1 to 0.2 eV per atom above measured ones, but those of Pt's alloys with Cr or Fe (CrPt₃, FePt, FePt₃ and Fe₃Pt) lay about as far below.", "r²SCAN can give a metal moments that are too large, or that the real one lacks, and can choose the wrong order."], "structure": {"cell": {"a": 5.004, "c": 3.631}, "sites": [["Y", "2e", 0, 0.5, 0.5], ["Co", "1a", 0, 0, 0], ["Au", "1c", 0.5, 0.5, 0], ["C", "1b", 0, 0, 0.5]], "relaxed_in": "r²SCAN", "before_relaxation": {"source": "a calculated one from the Open Quantum Materials Database", "space_group": "P4/mmm", "cell": {"a": 5.018, "c": 3.641}, "sites": [["Y", "2e", 0, 0.5, 0.5], ["Co", "1a", 0, 0, 0], ["Au", "1c", 0.5, 0.5, 0], ["C", "1b", 0, 0, 0.5]]}}, "values": {"formation_energy_eV_per_atom": -0.606, "energy_above_hull_meV_per_atom": 0, "cohesive_energy_eV_per_atom": 5.41, "band_gap_eV": 0.0, "states_at_fermi_level_per_eV_per_atom": 0.41, "unenhanced_sommerfeld_coefficient_mJ_per_K2_per_mol_of_atoms": 0.96, "density_g_per_cm3": 8.14, "volume_Å3_per_atom": 18.18, "magnetic_order": "antiferromagnetic", "kind_of_order_is_decided_in_this_method": true, "net_moment_μB_per_formula_unit": 0.0, "formation_energy_with_spin_orbit_eV_per_atom": -0.615, "band_gap_with_spin_orbit_eV": 0.0, "states_at_fermi_level_with_spin_orbit_per_eV_per_atom": 0.43, "dimensions_of_bonding": 3, "is_polar": false, "nearest_neighbours_Å": {"Co–C": 1.82, "Y–C": 2.5, "Y–Au": 3.09}, "neighbours": {"Y": "2 C at 2.50 Å (180° apart), 4 Co at 3.09 Å, 4 Au at 3.09 Å and 6 Y (4 at 3.54 and 2 at 3.63 Å)", "Co": "2 C at 1.82 Å (180° apart) and 8 Y at 3.09 Å", "Au": "8 Y at 3.09 Å", "C": "2 Co at 1.82 Å (180° apart) and 4 Y at 2.50 Å [CCo₂Y₄ octahedron]"}, "shortest_distances_of_other_pairs_Å": {"Co–Au": 3.54, "Co–Co": 3.63, "Au–Au": 3.63}, "lowest_mixture_of_other_formulas": [{"formula": "YCoC", "space_group": "P4_2/mmc", "share_of_atoms": 0.6, "formation_energy_eV_per_atom": -0.37, "structure_is_from": "the Materials Project"}, {"formula": "YAu", "space_group": "Cmcm", "share_of_atoms": 0.4, "formation_energy_eV_per_atom": -0.957, "structure_is_from": "the Materials Project"}], "energy_above_that_mixture_meV_per_atom": -1}, "notes_on_the_results": {"notes": ["The formation energy is relative to hcp Y (ferromagnetic in r²SCAN, unlike the real metal; the moments lower that metal by about 40 meV per Y atom), ferromagnetic fcc Co (lower in r²SCAN than its usual form), fcc Au and graphite."]}, "run_times": {"relaxation_and_ground_state": ["The learned potential PET-OMat, first guess at the structure, which DFT may not use (5 atoms): 10 s on 4 vCPUs (AMD EPYC).", "r²SCAN single point, 12 runs: from 6 s (5 atoms, 360 k-points, light settings) to 37 s (10 atoms, 180 k-points, spin-polarised, light settings) on 4 vCPUs (AMD EPYC), summing to 3.0 min.", "r²SCAN single point, 2 runs (spin-polarised): 11 s (10 atoms, 490 k-points) and 16 s (20 atoms, 96 k-points, light settings) on 16 vCPUs (AMD EPYC).", "r²SCAN relaxation, 4 runs (5 atoms, 432 k-points, spin-polarised, 4 steps): 18 to 22 s each on 4 vCPUs (AMD EPYC), summing to 79 s.", "r²SCAN relaxation, 2 runs (10 atoms, spin-polarised): 16 s (216 k-points, 5 steps) and 28 s (490 k-points, 4 steps) on 16 vCPUs (AMD EPYC).", "r²SCAN single point with band energies (10 atoms, 490 k-points, bands at 144 k-points, spin-polarised): 32 s on 16 vCPUs (AMD EPYC).", "r²SCAN single point with density of states (10 atoms, 108 k-points, 864-point k-mesh for the density of states, spin-polarised): 13 s on 16 vCPUs (AMD EPYC).", "r²SCAN+SOC single point with density of states, 2 runs (10 atoms, 108 k-points, 864-point k-mesh for the density of states): 96 s to 1.9 min each on 16 vCPUs (AMD EPYC).", "Together these used 1.7 vCPU-hours."]}}